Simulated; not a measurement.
{"formula": "Ge2N3H", "space_group": "Cmc2_1", "property": "band gap", "method": {"name": "HSE06, without phonons or spin–orbit coupling, but for the values that name the coupling", "program": "dft", "known_error": "In our tests on crystals other than halides to which it gave 4 to 6 eV, HSE06 missed 14 measured band gaps by 0.4 eV on average, nearly always too narrow, and 28 edges of absorption by as much, either way."}, "notes": ["HSE06's band edges were sought on its k-mesh, at points where the ground state's bands lie at or near their edges, and where its own levels pointed to a narrower gap. So a place that symmetry doesn't fix is usually taken from those bands, and is only rough.", "Coordinates of k are in the reciprocal axes of the conventional cell."], "values": {"band_gap_eV": 4.56, "gap_type": "indirect", "valence_top_at": "near k = (1, 0.07, 0)", "conduction_bottom_at": "Γ", "least_direct_gap_eV": 4.74, "least_direct_gap_at": "Γ", "band_gap_with_spin_orbit_eV": 4.56}, "structure": {"cell": {"a": 9.667, "b": 5.655, "c": 5.077}, "sites": [["Ge", "8b", 0.1719, 0.1648, 0], ["N", "4a", 0, 0.2836, 0.0678], ["N", "8b", 0.2021, 0.1286, 0.6462], ["H", "4a", 0, 0.3897, 0.23]], "relaxed_in": "r²SCAN", "starting_structure": "a calculated one, made by putting other elements into a structure from the Materials Project or the Crystallography Open Database and relaxing it with the learned potential PET-OMat"}, "ground_state": {"method": "r²SCAN", "program": "dft", "energy_above_hull_meV_per_atom": 0, "band_gap_eV": 3.54, "magnetic_order": "none"}, "notes_on_the_results": {"notes": ["Spin–orbit coupling doesn't change the gap in r²SCAN on this structure, and so is taken not to change HSE06's."]}, "run_times": {"this_property": ["HSE06 single point with band energies (12 atoms, 36 k-points, bands at 5 k-points): 13 s on 16 vCPUs (AMD EPYC).", "r²SCAN+SOC single point with band energies (12 atoms, 72 k-points, with a search for the band edges over many further k-points): 14 s on 16 vCPUs (AMD EPYC).", "Together these used 7.2 vCPU-minutes.", "Of these, the runs added for a study of the band edges with spin–orbit coupling (methods run: r²SCAN+SOC) used 3.7 vCPU-minutes.", "A calculation may also rest on runs that weren't added for it."]}}